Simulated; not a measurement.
{"formula": "AuIr(SO4)2", "space_group": "C2/m", "property": "lattice thermal conductivity", "of": {"temperature_K": 300}, "method": {"name": "harmonic phonons by finite displacements in r²SCAN", "program": "Our DFT code for the forces and phonopy 4.13 for the interpolation, with our own scripts for the force constants and sums", "known_error": "In our tests of r²SCAN, 11 of 136 crystals with a measured structure had an imaginary mode, and in 7 crystals whose lowest mode was at 20i to 73i cm⁻¹, VASP's lay within 9 cm⁻¹ of it."}, "notes": ["The values leave out spin–orbit coupling.", "The remaining notes are on the crystal's structure and ground state.", "In our tests on compounds of Rh, Ir, Pd, Pt or Au with oxygen or a halogen, the gap in r²SCAN was typically 30 to 50% narrower than HSE06's, which may itself be too wide."], "caution": "Some of these results are doubtful; see the notes after them.", "values": {"conductivity_W_per_m_K": null}, "structure": {"cell": {"a": 8.089, "b": 5.212, "c": 8.106, "beta": 98.7}, "sites": [["Au", "2a", 0, 0, 0], ["Ir", "2c", 0, 0, 0.5], ["S", "4i", 0.3318, 0, 0.3065], ["O", "4i", 0.2337, 0, 0.14], ["O", "4i", 0.2393, 0, 0.45], ["O", "8j", 0.0581, 0.2684, 0.6836]], "relaxed_in": "r²SCAN", "starting_structure": "a calculated one from the Alexandria database"}, "ground_state": {"method": "r²SCAN", "program": "our DFT code", "energy_above_hull_meV_per_atom": 68, "magnetic_order": "none"}, "notes_on_the_results": {"notes": ["No conductivity was calculated, since the Boltzmann equation needs every phonon to be real.", "There are imaginary modes at 6 of the 6 wavevectors that were calculated. The lowest calculated mode is 114i cm⁻¹ at Γ. It has 100% of its kinetic energy on O. O moves furthest. So the crystal would distort at 0 K, unless zero-point motion prevents it. Heat can make such a structure stable, which harmonic phonons can't show."]}, "run_times": {"this_property": ["Our DFT code, r²SCAN single point, 27 runs (12 atoms, 144 k-points): 15 to 25 s each on 4 vCPUs (AMD EPYC), summing to 10 min.", "Our DFT code, r²SCAN single point, 74 runs (24 atoms, 72 k-points): 10 to 19 s each on 16 vCPUs (AMD EPYC), summing to 18 min.", "Our DFT code, r²SCAN DFPT permittivity and Born charges with their ground state (12 atoms, 96 k-points, further k-points of its own for the field's response): 29 s on 16 vCPUs (AMD EPYC).", "phonopy, phonon spectrum and thermal properties from given force constants (12 atoms): 4 s on 4 vCPUs (AMD EPYC).", "phonopy, phonon density of states from given force constants (12 atoms): 2 s on 4 vCPUs (AMD EPYC).", "Together these used 5.7 vCPU-hours."]}}